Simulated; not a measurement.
{"formula": "Ni2MnGa", "space_group": "I4/mmm", "property": "surface energy and work function", "of": {"face": "(1 1 2)", "termination": "Ni2MnGa, with Ni2MnGa at 2.08 Å beneath it as cut"}, "method": {"name": "r²SCAN on a slab", "program": "dft", "known_error": "In our r²SCAN tests on four faces of Fe and Ni, work functions were 0.25 to 1.0 eV too low, and Fe's mean surface energy matched measurement; other magnets' are untested."}, "notes": ["The slab was started in the crystal's magnetic order, and no other was tried at the face.", "The surface stress is rough: in our test on one face of a metal, it went from 0.8 to 1.9 N/m with the mesh and the thickness.", "The moments are sizes, for each element's outermost atoms, however deep those lie. Each is within a sphere whose radius is about 0.4 of its atom's shortest bond, so a change in that bond at the face changes the value by that alone.", "The cut breaks 17.3 Ni–Ga (2.51 Å), 17.3 Ni–Mn (2.51 Å), 8.7 Mn–Ga (2.74 Å) and 8.7 Ni–Ni (2.74 Å) bonds per nm², for the two new faces together.", "The slab is bare and stoichiometric. A learned potential (PET-OMat) chose its cut and starting positions, from which r²SCAN relaxed it. A reconstruction may have been missed, and no other thickness was tried.", "The remaining notes are on the crystal's structure and ground state.", "r²SCAN can give a metal moments that are too large, or that the real one lacks, and can choose the wrong order."], "structure": {"cell": {"a": 3.88, "c": 6.371}, "sites": [["Ni", "4d", 0, 0.5, 0.25], ["Mn", "2a", 0, 0, 0], ["Ga", "2b", 0, 0, 0.5]], "relaxed_in": "r²SCAN", "starting_structure": "a calculated one from the Materials Project", "slab": {"atoms": 24, "thickness_A": 12.5, "surface_cell": {"a": 4.2, "b": 5.49, "gamma": 90.0}}}, "values": {"surface_energy_J_per_m2": 1.68, "work_function_eV": 4.69, "tensile_surface_stress_averaged_over_directions_N_per_m": 2.8, "outer_atoms_move_out_from_slab_middle_A": {"Ni": -0.13, "Mn": 0.11, "Ga": 0.1}, "moment_within_spheres_of_topmost_atoms_μB": {"Ni": 0.49, "Mn": 3.94}, "their_moment_within_spheres_in_the_crystal_μB": {"Ni": 0.59, "Mn": 3.62}}, "ground_state": {"method": "r²SCAN", "program": "dft", "energy_above_hull_meV_per_atom": 0, "magnetic_order": "ferromagnetic"}, "run_times": {"this_property": ["The learned potential PET-OMat, first guess at the structure, which DFT may not use (4 atoms): 9 s on 4 vCPUs (AMD EPYC).", "The learned potential PET-OMat, screening and relaxations of candidate slabs, 3 runs (at most 96 atoms): from 22 s (1 face) to 74 s (13 faces) on 16 vCPUs, summing to 2.0 min.", "r²SCAN relaxation in a fixed cell, 5 runs (spin-polarised, cell with vacuum, 4 steps): from 41 s (16 atoms, 100 k-points) to 77 s (32 atoms, 50 k-points) on 16 vCPUs (AMD EPYC), summing to 5.0 min.", "r²SCAN single point (24 atoms, 130 k-points, spin-polarised, cell with vacuum): 5 s on one H100 GPU.", "r²SCAN single point, 3 runs (4 atoms, spin-polarised): from 57 s (4,116 k-points) to 1.7 min (3,920 k-points) on 4 vCPUs, summing to 4.0 min.", "r²SCAN single point, 6 runs (spin-polarised): from 30 s (16 atoms, 196 k-points, cell with vacuum) to 2.0 min (32 atoms, 112 k-points, cell with vacuum) on 16 vCPUs (AMD EPYC), summing to 8.3 min.", "Together these used 4.3 vCPU-hours and 5 s of an H100.", "These runs were for 5 cuts of its faces together."]}}